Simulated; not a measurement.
{"formula": "MnFe15", "space_group": "Pm-3m", "property": "magnetic ground state among collinear orders", "method": {"name": "r²SCAN", "program": "dft", "known_error": "On metals of V to Ni other than oxides and halides in our tests, it told rightly whether a magnet has a net moment or is an antiferromagnet in 82 of 96, made strong magnets' net moments 14% too large on average, and gave moments to 13 of 22 that have no magnetic order. Its competing phases and elements may have used one too. Put on one zero, their energies agreed within 0.13 meV per atom in nine of ten, but about one magnetic run in fifty ended in another state."}, "notes": ["The moments are spins alone, and a site's is that within a sphere whose radius is about 0.4 of its atom's shortest bond.", "A label such as Fe1 counts that element's sites, in the structure's order.", "Moments that are too large can reverse the polarisation's sign, as they do in iron.", "r²SCAN puts the magnetic metals Cr, Fe and Co too low in energy beside many of their compounds, so one that has been made can seem unstable, most of all where that element is among its competing phases.", "In our tests r²SCAN made most magnetic metals' net moments too large, a few by over half. A weak moment can be several times too large, and even a large one may not be real."], "caution": "Some of these results are doubtful; see the notes after them.", "values": {"magnetic_order": "ferrimagnetic", "kind_of_order_is_decided_in_this_method": true, "net_moment_μB_per_formula_unit": 35.36, "magnetisation_T": 2.19, "site_moments_μB": {"Mn": -3.43, "Fe1": 2.84, "Fe2": 2.79, "Fe3": 2.64, "Fe4": 2.73}, "spin_polarisation_at_fermi_level_percent": -19, "list_of_orders": [{"order": "the ground state's order (spins opposed in none of the Fe1–Fe4 pairs at 2.46 Å, none of the Fe3–Fe4 pairs at 2.51 Å, all of the Fe4–Mn pairs at 2.53 Å and none of the Fe4–Fe4 pairs at 2.84 Å)", "energy_meV_per_magnetic_atom": -8.4}, {"order": "parallel spins", "energy_meV_per_magnetic_atom": 0}, {"order": "parallel spins on Mn, Fe2, Fe3 and Fe4 with Fe1 opposed", "energy_meV_per_magnetic_atom": 74}, {"order": "spins opposed in all of the Fe1–Fe4 pairs at 2.46 Å, 1/3 of the Fe3–Fe4 pairs at 2.51 Å, all of the Fe4–Mn pairs at 2.53 Å and none of the Fe4–Fe4 pairs at 2.84 Å", "energy_meV_per_magnetic_atom": 185}]}, "structure": {"cell": {"a": 5.732}, "sites": [["Mn", "1a", 0, 0, 0], ["Fe", "1b", 0.5, 0.5, 0.5], ["Fe", "3c", 0, 0.5, 0.5], ["Fe", "3d", 0.5, 0, 0], ["Fe", "8g", 0.2528, 0.2528, 0.2528]], "relaxed_in": "r²SCAN", "starting_structure": "a guess, made by putting other elements into another crystal's structure, and relaxing or resizing it with learned potentials"}, "ground_state": {"method": "r²SCAN", "program": "dft", "energy_above_hull_meV_per_atom": 25}, "notes_on_the_results": {"notes": ["By their coarse meshes of k-points, the list's energies can be several meV off.", "The polarisation is averaged over about 0.1 eV, and is negative since it favours the minority spin.", "Spins are parallel out to 2.49 Å, and opposed in all of the Fe4–Mn pairs at 2.51 Å and in none of the Fe4–Fe4 pairs at 2.83 Å.", "This is the lowest state found from 78 collinear starts. The list's distances and energies, per Mn or Fe atom, are from rougher runs with fewer k-points, on the structure relaxed from parallel spins. With the two compared states relaxed and with the full k-points, this state lies 7.3 meV per Mn or Fe atom below parallel spins. The list leaves out further states, from +128 up."]}}